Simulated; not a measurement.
{"formula": "YAgOS", "space_group": "R-3m", "property": "relaxed structure and formation energy", "method": {"name": "r²SCAN", "program": "dft", "known_error": "On compounds other than oxides and halides in our tests, it missed measured formation enthalpies by 0.06 eV per atom and volumes by 1.6% on average. Its competing phases and elements may have used any of our builds. Put on one zero, their energies agreed within 0.13 meV per atom in nine of ten, but about one magnetic run in fifty ended in another state."}, "notes": ["A learned potential took the relaxation's first steps, and DFT finished it. No distortion of lower symmetry was looked for, except any that an order of spins or orbitals brings, so the crystal may be unstable against one.", "The hull is built from a list of measured and predicted phases of these elements, in the same method. Most of those were relaxed by a learned potential and then loosely by DFT, which in a few left the potential's cell as it was.", "In our tests the cohesive energies of 22 transition metals missed by 0.4 eV per atom on average, and a compound carries its elements' errors in proportion.", "Our list of phases has no other structure of this formula, so none was compared.", "r²SCAN puts Cu's and Ag's filled d levels too high, so such a compound's gap is typically 0.6 to 1.1 eV too narrow, and can close."], "values": {"formation_energy_eV_per_atom": -2.176, "energy_above_hull_meV_per_atom": 69, "cohesive_energy_eV_per_atom": 5.37, "band_gap_eV": 1.4, "gap_is_direct": true, "least_direct_gap_eV": 1.4, "density_g_per_cm3": 5.85, "volume_Å3_per_atom": 17.39, "magnetic_order": "none", "dimensions_of_bonding": 3, "is_polar": false, "nearest_neighbours_Å": {"Y–O": 2.23, "Ag–S": 2.57}, "neighbours": {"Ag": "4 S (3 at 2.57 and 1 at 2.90 Å) and 3 Ag at 2.81 Å [AgS₄, with angles of 99 and 119°]", "Y": "4 O (1 at 2.23 and 3 at 2.32 Å) and 3 S at 2.89 Å", "O": "4 Y (1 at 2.23 and 3 at 2.32 Å)", "S": "4 Ag (3 at 2.57 and 1 at 2.90 Å) and 3 Y at 2.89 Å"}, "shortest_distances_of_other_pairs_Å": {"Y–Y": 3.59, "Ag–Y": 3.78}, "lowest_mixture_of_other_formulas": [{"formula": "Y2O2S", "space_group": "P-3m1", "share_of_atoms": 0.625, "formation_energy_eV_per_atom": -3.516, "structure_is_from": "the Materials Project"}, {"formula": "Ag2S", "space_group": "Cmcm", "share_of_atoms": 0.375, "formation_energy_eV_per_atom": -0.125, "structure_is_from": "the Materials Project"}], "energy_above_that_mixture_meV_per_atom": 69}, "structure": {"cell": {"a": 3.907, "c": 31.575}, "sites": [["Ag", "6c", 0, 0, 0.1931], ["Y", "6c", 0, 0, 0.3775], ["O", "6c", 0, 0, 0.3067], ["S", "6c", 0, 0, 0.1013]], "relaxed_in": "r²SCAN", "before_relaxation": {"source": "a calculated one from the Alexandria database", "space_group": "R-3m", "cell": {"a": 3.94, "c": 31.753}, "sites": [["Ag", "6c", 0, 0, 0.194], ["Y", "6c", 0, 0, 0.3776], ["O", "6c", 0, 0, 0.3066], ["S", "6c", 0, 0, 0.1012]]}}, "notes_on_the_results": {"notes": ["Through its 4 S, Ag shares edges with 3 Ag and 3 Y, and corners with 6 Ag (Ag–S–Ag 99°) and 6 Y. Through its 4 O and 3 S, Y shares edges with 3 Ag and 9 Y, and corners with 6 Ag.", "The formation energy is relative to fcc Ag, hcp Y (ferromagnetic in r²SCAN, unlike the real metal; the moments lower that metal by about 40 meV per Y atom), O₂ molecules and orthorhombic S₈.", "No moments survive from a start with parallel spins.", "The band gap is direct, at Γ."]}, "run_times": {"relaxation_and_ground_state": ["The learned potential PET-MAD, first guess at the structure, which DFT may not use (8 atoms): 9 s on 4 vCPUs (AMD EPYC).", "r²SCAN single point, 2 runs (8 atoms): 9 s (338 k-points) and 13 s (100 k-points, spin-polarised) on 4 vCPUs (Intel Xeon).", "r²SCAN relaxation (8 atoms, 100 k-points, 6 steps): 14 s on 4 vCPUs (Intel Xeon).", "r²SCAN single point with band energies, 2 runs (8 atoms, 100 k-points): 6 s (bands at 3 k-points) and 11 s (bands at 59 k-points) on 4 vCPUs (Intel Xeon).", "Together these used 4.1 vCPU-minutes."]}}